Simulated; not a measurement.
{"layers_of": "Cp", "formula": "C5H5", "series": "Only the coverage changes.", "abbreviations": {"Cp": "cyclopentadienyl, C5H5"}, "face": "HfSi(210)", "about": "Part of a network of reactions for the thermal atomic layer deposition of HfSi on itself. The slab was cut from the crystal at rev-vdW-DF2's lattice (a = 6.878, b = 3.778, c = 5.234 Å), and is 6.0 Å thick, with its lowest 42% of atoms held and Si outermost. In rev-vdW-DF2 it had the lowest surface energy of 39 endings of 9 low-index faces that aren't polar, each in its smallest cell, at chemical potentials midway between those of the film's equilibria with its two neighbouring solids. In rev-vdW-DF2's tests of this slab with Cl, CO and an adatom, a finer k-mesh than the energies' moved an energy of adsorption by up to 0.004 eV (0.2%), a wider cell (where the site was the same) by 0.009 eV (0.5%), and more held layers by 0.07 eV (4.1%), where the percentages are of those energies' mean size.", "method": "Plane-wave PAW DFT in our DFT code. rev-vdW-DF2 made the structures and vibrations, from starts that learned potentials proposed, and r²SCAN+rVV10, optB88-vdW and RPBE are single points on those structures. optB88-vdW is close kin to rev-vdW-DF2, so their agreement shows little. RPBE has no dispersion, so it binds large fragments too weakly, to the slab and to each other. A star marks what is adsorbed. Energies are electronic, with no zero-point energy unless they say so. PET-MAD ran with D3 dispersion. The slab is Hf48Si48, with its lowest 40 atoms held, in a cell of 2.14 nm² by 25 Å, with a dipole correction. Its k-mesh is 2×2 shifted for structures and 2×2 shifted for energies, which are extrapolated from a Gaussian smearing of 0.2 eV. Each energy had a search for lower electronic states. rev-vdW-DF2's also tested for a magnet, and the other methods have spin only where it found one. Each layer is the lowest that was found with every copy whole and touching the slab, and with no atom of the slab over about 1.8 Å from its site. It has to repeat with the cell, so an order that doesn't fit is missed. Copies may not come within bonding distance, of about 1.25 single bonds, except by metal, Si or B atoms, or as bare P. Nothing here tests a layer against breaking up, or against a compound of the film. The cell holds only a few copies, and some counts can't pack evenly in it. So where the binding jumps, and by how much, depends on the cell as well as on the ligand. ", "known_errors": ["Against 9 binding energies of H, O and small molecules on Ru, Rh and Ir, derived from measurements, the mean absolute error was 0.33 eV (29% of the mean size) in rev-vdW-DF2, 0.49 (43%) in r²SCAN+rVV10, 0.33 (29%) in optB88-vdW and 0.29 (25%) in RPBE. In rev-vdW-DF2, all of them were too strong. RPBE's error is mostly that of NH₃ and two alkanes, which it binds too weakly or not at all. In rev-vdW-DF2, 7 differences between them of over 0.2 eV (0.61 on average) were 25% off, and 100% had the right sign. So rev-vdW-DF2 missed our pass mark (0.2 eV and 25%, with differences under 50% off and 85% right in sign). Trends between faces are barely tested. No measured case had a halogen, a precursor or a large ligand, or was on Mo or a compound.", "Against the 7 densest layers seen in vacuum on Ru and Rh, the mean absolute error was 0.10 of a layer (17% of the mean size) in rev-vdW-DF2, 0.14 (23%) in r²SCAN+rVV10, 0.10 (17%) in optB88-vdW and 0.08 (14%) in RPBE. Ours end where one more molecule binds by under 30 kT, partly at assumed temperatures, and Cl's and Br's were 56% and 31% too dense in rev-vdW-DF2, though slow sticking may limit the measured ones. Against 2 measured falls of binding with coverage on Ru, the mean absolute error was 0.18 eV (41% of the mean size) in rev-vdW-DF2, 0.15 (34%) in r²SCAN+rVV10, 0.18 (40%) in optB88-vdW and 0.07 (16%) in RPBE. So rev-vdW-DF2 met our pass mark (20% in the layers, and 0.2 eV and 50% in the falls). No measured case was of a large ligand, or on Mo or a compound.", "For 42 random fragments and faces, a search twice as long from another seed differed by 0.010 eV a copy on average over 216 counts (4% of their mean change with coverage), and 0.24 at worst, where no atom of the slab had moved by over 0.8 Å. Where one had, it was 0.037 eV a copy on average over 69 counts (11% of their mean change with coverage), and 0.23 at worst.", "In 54 random cases with no spin in the narrower cells, VASP's r²SCAN+rVV10 gave the changes in a copy's mean energy with coverage within 0.011 eV of this program's on average (2.4% of their mean size), and 0.05 eV at worst."], "search": "At each count the learned potential PET-MAD began 80 to 96 relaxations, of ordered and random arrangements and of changes to the lowest. Another learned potential also ranked the lowest, with short anneals. DFT relaxed up to 4 of each count, and a lower one may exist.", "reaction": "5 CH4(g) → (Cp)* + 7.5 H2(g)", "how_to_read": "A further copy's energy is the mean for those added since the row before. Structures have z from the clean slab's highest atom, and leave out H. Distances between copies leave out H.", "clean_face_in_rev-vdW-DF2": {"sides_Å": [[14.63, 0.0], [-0.35, 14.62]], "repeats_of_its_smallest_cell": 4, "work_function_eV": 4.4, "highest_atoms_Å": "Si 10.77 12.05 -0.69; Si 7.38 1.08 -0.69; Si -0.11 8.39 -0.69; Si 3.64 4.73 -0.69; Si 6.34 9.23 -0.69; Si 2.60 12.89 -0.69; Si 10.09 5.58 -0.69; Si 13.83 1.92 -0.69; Hf 8.20 11.19 -0.87; Hf 4.81 0.22 -0.87; Hf 11.95 7.53 -0.87; Hf 1.07 3.88 -0.87; Hf 12.68 13.96 -0.87; Hf 9.29 2.99 -0.87; Hf 1.80 10.30 -0.87; Hf 5.55 6.64 -0.87; Hf 9.39 14.30 -0.43; Hf 6.00 3.34 -0.43; Hf 13.14 10.65 -0.43; Hf 2.26 6.99 -0.43; Hf 4.89 11.56 -0.43; Hf 1.49 0.60 -0.43; Hf 8.63 7.91 -0.43; Hf 12.38 4.25 -0.43; Si 6.81 13.37 0.00; Si 3.41 2.41 0.00; Si 10.55 9.72 0.00; Si 14.30 6.06 0.00; Si 11.51 1.64 0.00; Si 7.76 5.30 0.00; Si 0.27 12.61 0.00; Si 4.02 8.95 0.00"}, "layers": [{"copies": 1, "per_nm²": 0.5, "each_further_copy_eV": {"rev-vdW-DF2": 4.4, "r²SCAN+rVV10": 5.12, "optB88-vdW": 4.35, "RPBE": 5.88, "range": "1.53 eV, 31% of their mean size (0.77 eV without RPBE)", "signs": "agree"}, "in_rev-vdW-DF2": {"copies_by_their_bonds": {"C to 1 Hf (×5)": 1}, "bonds_to_the_slab_Å": {"C–Hf": "2.49 to 2.55"}, "mean_bader_charge_e": -0.51, "work_function_eV": 4.26, "largest_move_of_a_slab_atom_Å": 0.6, "structure_Å": "C 12.11 10.69 2.43; C 12.65 9.37 2.32; C 14.06 9.48 2.29; C 14.40 10.85 2.37; C 13.20 11.60 2.45"}}, {"copies": 2, "per_nm²": 0.9, "each_further_copy_eV": {"rev-vdW-DF2": 4.39, "r²SCAN+rVV10": 5.11, "optB88-vdW": 4.33, "RPBE": 5.88, "range": "1.55 eV, 31% of their mean size (0.78 eV without RPBE)", "signs": "agree"}, "mean_of_all_copies_eV": {"rev-vdW-DF2": 4.4, "r²SCAN+rVV10": 5.12, "optB88-vdW": 4.34, "RPBE": 5.88}, "in_rev-vdW-DF2": {"copies_by_their_bonds": {"C to 1 Hf (×5)": 2}, "bonds_to_the_slab_Å": {"C–Hf": "2.49 to 2.55"}, "to_the_nearest_other_copy_Å": "7.92", "mean_bader_charge_e": -0.52, "work_function_eV": 4.14, "largest_move_of_a_slab_atom_Å": 0.6, "structure_Å": "C 10.59 14.62 2.39; C 10.39 13.22 2.28; C 9.00 12.97 2.29; C 8.33 14.23 2.41; C 9.32 15.25 2.46; C 3.46 7.31 2.39; C 3.25 5.91 2.28; C 1.85 5.67 2.29; C 1.19 6.92 2.41; C 2.19 7.94 2.46"}}, {"copies": 3, "per_nm²": 1.4, "each_further_copy_eV": {"rev-vdW-DF2": 4.43, "r²SCAN+rVV10": 5.17, "optB88-vdW": 4.35, "RPBE": 6.0, "range": "1.65 eV, 33% of their mean size (0.82 eV without RPBE)", "signs": "agree"}, "mean_of_all_copies_eV": {"rev-vdW-DF2": 4.41, "r²SCAN+rVV10": 5.14, "optB88-vdW": 4.34, "RPBE": 5.92}, "in_rev-vdW-DF2": {"copies_by_their_bonds": {"C to 1 Hf (×5)": 3}, "bonds_to_the_slab_Å": {"C–Hf": "2.50 to 2.56"}, "to_the_nearest_other_copy_Å": "3.95", "mean_bader_charge_e": -0.53, "work_function_eV": 4.08, "largest_move_of_a_slab_atom_Å": 0.61, "structure_Å": "C 7.13 3.77 2.43; C 7.06 2.36 2.31; C 5.69 1.98 2.30; C 4.91 3.18 2.41; C 5.81 4.28 2.48; C 14.41 10.81 2.36; C 14.02 9.45 2.28; C 12.61 9.40 2.32; C 12.12 10.73 2.43; C 13.23 11.61 2.45; C 12.70 5.45 2.42; C 11.30 5.23 2.31; C 11.08 3.83 2.31; C 12.34 3.18 2.42; C 13.35 4.18 2.47"}}, {"copies": 4, "per_nm²": 1.9, "each_further_copy_eV": {"rev-vdW-DF2": 4.44, "r²SCAN+rVV10": 5.18, "optB88-vdW": 4.36, "RPBE": 6.01, "range": "1.65 eV, 33% of their mean size (0.82 eV without RPBE)", "signs": "agree"}, "mean_of_all_copies_eV": {"rev-vdW-DF2": 4.42, "r²SCAN+rVV10": 5.15, "optB88-vdW": 4.35, "RPBE": 5.94}, "in_rev-vdW-DF2": {"copies_by_their_bonds": {"C to 1 Hf (×5)": 4}, "bonds_to_the_slab_Å": {"C–Hf": "2.50 to 2.56"}, "to_the_nearest_other_copy_Å": "3.95", "mean_bader_charge_e": -0.54, "work_function_eV": 4.04, "largest_move_of_a_slab_atom_Å": 0.61, "structure_Å": "C 4.91 10.46 2.41; C 3.63 11.08 2.32; C 3.83 12.49 2.33; C 5.23 12.73 2.42; C 5.90 11.48 2.46; C 5.58 2.05 2.32; C 6.98 2.31 2.32; C 7.16 3.71 2.42; C 5.88 4.33 2.46; C 4.90 3.30 2.41; C 13.06 11.66 2.46; C 14.31 10.99 2.42; C 14.07 9.60 2.33; C 12.67 9.39 2.33; C 12.04 10.67 2.41; C 11.29 5.17 2.32; C 12.68 5.44 2.42; C 13.37 4.20 2.46; C 12.40 3.16 2.41; C 11.12 3.76 2.32"}}, {"copies": 5, "per_nm²": 2.3, "each_further_copy_eV": {"rev-vdW-DF2": 4.84, "r²SCAN+rVV10": 5.52, "optB88-vdW": 4.72, "RPBE": 6.77, "range": "2.05 eV, 38% of their mean size (0.80 eV without RPBE)", "signs": "agree"}, "mean_of_all_copies_eV": {"rev-vdW-DF2": 4.5, "r²SCAN+rVV10": 5.22, "optB88-vdW": 4.42, "RPBE": 6.11}, "in_rev-vdW-DF2": {"copies_by_their_bonds": {"C to 1 Hf (×5)": 5}, "bonds_to_the_slab_Å": {"C–Hf": "2.48 to 2.57"}, "to_the_nearest_other_copy_Å": "3.34 to 3.49", "mean_bader_charge_e": -0.55, "work_function_eV": 4.02, "largest_move_of_a_slab_atom_Å": 0.66, "structure_Å": "C 5.75 11.67 2.52; C 5.00 10.47 2.48; C 3.63 10.81 2.37; C 3.53 12.23 2.34; C 4.84 12.76 2.43; C 5.04 2.48 2.44; C 6.43 2.19 2.42; C 7.14 3.42 2.42; C 6.18 4.48 2.44; C 4.89 3.89 2.43; C 11.30 5.04 2.34; C 12.64 5.49 2.38; C 13.49 4.35 2.40; C 12.67 3.20 2.38; C 11.31 3.62 2.34; C 14.13 9.27 2.21; C 12.72 9.22 2.29; C 12.23 10.54 2.50; C 13.36 11.41 2.53; C 14.53 10.63 2.36; C 10.54 13.41 2.26; C 9.23 12.85 2.25; C 8.31 13.91 2.44; C 9.04 15.12 2.55; C 10.42 14.80 2.46"}}, {"copies": 6, "per_nm²": 2.8, "each_further_copy_eV": {"rev-vdW-DF2": 4.84, "r²SCAN+rVV10": 5.53, "optB88-vdW": 4.72, "RPBE": 6.84, "range": "2.12 eV, 39% of their mean size (0.81 eV without RPBE)", "signs": "agree"}, "mean_of_all_copies_eV": {"rev-vdW-DF2": 4.56, "r²SCAN+rVV10": 5.27, "optB88-vdW": 4.47, "RPBE": 6.23}, "in_rev-vdW-DF2": {"copies_by_their_bonds": {"C to 1 Hf (×5)": 6}, "bonds_to_the_slab_Å": {"C–Hf": "2.48 to 2.59"}, "to_the_nearest_other_copy_Å": "3.30 to 3.46", "mean_bader_charge_e": -0.56, "work_function_eV": 3.98, "largest_move_of_a_slab_atom_Å": 0.7, "structure_Å": "C 13.31 3.60 2.51; C 12.06 2.93 2.43; C 11.03 3.91 2.36; C 11.65 5.19 2.43; C 13.05 4.99 2.53; C 8.72 6.85 2.47; C 7.34 7.15 2.30; C 7.21 8.55 2.23; C 8.49 9.14 2.37; C 9.43 8.08 2.52; C 12.91 9.46 2.36; C 11.93 10.49 2.38; C 12.60 11.74 2.42; C 14.00 11.48 2.45; C 14.19 10.08 2.40; C 1.65 5.71 2.30; C 3.06 5.70 2.25; C 3.52 7.03 2.38; C 2.39 7.87 2.51; C 1.23 7.05 2.46; C 7.17 3.46 2.52; C 7.14 2.08 2.23; C 5.77 1.68 2.22; C 4.97 2.81 2.52; C 5.84 3.92 2.69; C 5.24 12.78 2.44; C 3.84 12.84 2.20; C 3.34 11.51 2.20; C 4.44 10.64 2.45; C 5.62 11.43 2.57"}}, {"copies": 7, "per_nm²": 3.3, "each_further_copy_eV": {"rev-vdW-DF2": 5.12, "r²SCAN+rVV10": 5.78, "optB88-vdW": 5.02, "RPBE": 7.32, "range": "2.30 eV, 40% of their mean size (0.76 eV without RPBE)", "signs": "agree"}, "mean_of_all_copies_eV": {"rev-vdW-DF2": 4.64, "r²SCAN+rVV10": 5.34, "optB88-vdW": 4.55, "RPBE": 6.38}, "in_rev-vdW-DF2": {"copies_by_their_bonds": {"C to 1 Hf (×5)": 7}, "bonds_to_the_slab_Å": {"C–Hf": "2.46 to 2.61"}, "to_the_nearest_other_copy_Å": "3.14 to 3.36", "mean_bader_charge_e": -0.57, "work_function_eV": 3.96, "largest_move_of_a_slab_atom_Å": 0.67, "structure_Å": "C 13.06 3.97 2.70; C 11.85 3.23 2.53; C 10.82 4.15 2.22; C 11.39 5.46 2.21; C 12.76 5.33 2.51; C 1.45 -0.43 2.53; C 0.09 -0.11 2.28; C -0.01 1.29 2.18; C 1.28 1.85 2.37; C 2.19 0.78 2.58; C 8.56 6.83 2.52; C 7.20 7.13 2.26; C 7.08 8.54 2.16; C 8.36 9.11 2.36; C 9.28 8.05 2.58; C 12.80 9.26 2.30; C 11.81 10.29 2.36; C 12.47 11.54 2.46; C 13.86 11.29 2.50; C 14.07 9.90 2.38; C 1.55 5.71 2.31; C 2.96 5.65 2.27; C 3.47 6.96 2.40; C 2.36 7.85 2.52; C 1.18 7.07 2.46; C 7.13 3.45 2.51; C 7.12 2.07 2.21; C 5.76 1.65 2.16; C 4.94 2.78 2.45; C 5.80 3.90 2.65; C 5.40 12.71 2.44; C 4.01 12.83 2.21; C 3.44 11.53 2.24; C 4.50 10.61 2.49; C 5.71 11.35 2.59"}}, {"copies": 8, "per_nm²": 3.7, "each_further_copy_eV": {"rev-vdW-DF2": 5.18, "r²SCAN+rVV10": 5.82, "optB88-vdW": 5.06, "RPBE": 7.38, "range": "2.32 eV, 40% of their mean size (0.76 eV without RPBE)", "signs": "agree"}, "mean_of_all_copies_eV": {"rev-vdW-DF2": 4.71, "r²SCAN+rVV10": 5.4, "optB88-vdW": 4.61, "RPBE": 6.51}, "in_rev-vdW-DF2": {"copies_by_their_bonds": {"C to 1 Hf (×5)": 8}, "bonds_to_the_slab_Å": {"C–Hf": "2.46 to 2.60"}, "to_the_nearest_other_copy_Å": "3.14", "mean_bader_charge_e": -0.57, "work_function_eV": 3.96, "largest_move_of_a_slab_atom_Å": 0.65, "structure_Å": "C 5.61 11.73 2.57; C 4.67 12.79 2.37; C 3.40 12.20 2.20; C 3.53 10.80 2.30; C 4.90 10.51 2.53; C 13.10 4.42 2.57; C 12.16 5.47 2.37; C 10.89 4.88 2.20; C 11.02 3.48 2.30; C 12.39 3.20 2.53; C 6.16 4.06 2.58; C 7.23 3.16 2.37; C 6.67 1.86 2.20; C 5.27 1.97 2.30; C 4.95 3.32 2.54; C 13.29 11.37 2.57; C 14.37 10.47 2.37; C 13.81 9.17 2.20; C 12.41 9.28 2.30; C 12.09 10.63 2.54; C 9.07 15.02 2.65; C 10.45 14.75 2.48; C 10.60 13.38 2.20; C 9.31 12.77 2.21; C 8.37 13.80 2.49; C 1.94 7.71 2.65; C 3.31 7.44 2.48; C 3.46 6.06 2.20; C 2.17 5.46 2.21; C 1.23 6.49 2.49; C 9.36 7.60 2.65; C 9.06 8.97 2.48; C 7.68 9.09 2.21; C 7.11 7.78 2.22; C 8.16 6.87 2.49; C 2.22 0.29 2.65; C 1.92 1.66 2.48; C 0.54 1.78 2.21; C -0.03 0.47 2.22; C 1.02 -0.44 2.49"}}, {"copies": 9, "per_nm²": 4.2, "each_further_copy_eV": {"rev-vdW-DF2": 9.24, "r²SCAN+rVV10": 10.15, "optB88-vdW": 9.06, "RPBE": 10.63, "range": "1.57 eV, 16% of their mean size (1.09 eV without RPBE)", "signs": "agree"}, "mean_of_all_copies_eV": {"rev-vdW-DF2": 5.21, "r²SCAN+rVV10": 5.93, "optB88-vdW": 5.11, "RPBE": 6.97}, "in_rev-vdW-DF2": {"copies_by_their_bonds": {"C to 1 Hf (×5)": 5, "C to 1 Hf (×2)": 2, "C to 1 Si": 1, "C to 1 Hf": 1}, "bonds_to_the_slab_Å": {"C–Hf": "2.39 to 2.67", "C–Si": "2.03"}, "to_the_nearest_other_copy_Å": "3.08 to 3.25", "mean_bader_charge_e": -0.55, "work_function_eV": 4.33, "largest_move_of_a_slab_atom_Å": 0.61, "structure_Å": "C 4.34 8.57 3.31; C 4.03 9.42 2.13; C 2.76 10.10 2.53; C 2.43 9.74 3.80; C 3.42 8.81 4.29; C 9.62 15.19 2.45; C 10.65 14.21 2.34; C 10.02 12.94 2.25; C 8.62 13.13 2.32; C 8.37 14.52 2.42; C 12.91 9.08 2.15; C 12.06 10.19 2.41; C 12.86 11.34 2.56; C 14.22 10.95 2.43; C 14.25 9.56 2.16; C 5.35 3.74 2.32; C 6.33 2.71 2.14; C 7.45 3.06 2.95; C 7.17 4.26 3.62; C 5.89 4.69 3.22; C 5.66 13.22 3.94; C 5.24 12.10 3.24; C 4.57 12.53 2.02; C 4.59 13.98 2.07; C 5.24 14.38 3.23; C 10.86 4.07 2.19; C 11.35 5.40 2.17; C 12.74 5.38 2.40; C 13.14 4.03 2.54; C 11.98 3.22 2.44; C 2.87 5.91 2.23; C 2.42 4.99 3.21; C 1.26 5.51 3.82; C 0.95 6.73 3.21; C 1.92 6.98 2.20; C 2.33 1.12 2.46; C 1.20 1.96 2.24; C 0.05 1.14 2.19; C 0.46 -0.20 2.38; C 1.87 -0.22 2.54; C 9.43 8.11 2.54; C 8.69 9.31 2.38; C 7.34 8.98 2.17; C 7.22 7.57 2.19; C 8.51 7.03 2.44"}}, {"copies": 10, "per_nm²": 4.7, "each_further_copy_eV": {"rev-vdW-DF2": 8.83, "r²SCAN+rVV10": 9.69, "optB88-vdW": 8.78, "RPBE": 10.88, "range": "2.10 eV, 22% of their mean size (0.91 eV without RPBE)", "signs": "agree"}, "mean_of_all_copies_eV": {"rev-vdW-DF2": 5.57, "r²SCAN+rVV10": 6.31, "optB88-vdW": 5.47, "RPBE": 7.36}, "in_rev-vdW-DF2": {"copies_by_their_bonds": {"C to 1 Hf (×5)": 4, "C to 1 Si": 2, "C to 1 Hf; H to 1 Hf": 1, "C to 1 Hf (×2)": 1, "C to 1 Hf (×2); H to 1 Hf": 1, "C to 1 Hf (×4); C to 2 Hf": 1}, "bonds_to_the_slab_Å": {"C–Hf": "2.36 to 2.76", "C–Si": "2.01 to 2.05", "H–Hf": "2.19 to 2.24"}, "to_the_nearest_other_copy_Å": "2.95 to 3.31", "mean_bader_charge_e": -0.55, "work_function_eV": 4.25, "largest_move_of_a_slab_atom_Å": 0.65, "structure_Å": "C 5.85 12.68 4.22; C 5.73 11.64 3.31; C 4.92 12.09 2.19; C 4.50 13.42 2.54; C 5.08 13.79 3.74; C 9.80 2.72 3.78; C 10.18 3.02 2.50; C 11.44 2.31 2.16; C 11.74 1.55 3.41; C 10.78 1.82 4.34; C 13.23 9.16 2.26; C 12.24 10.15 2.52; C 12.89 11.41 2.60; C 14.28 11.20 2.44; C 14.49 9.82 2.21; C 9.85 7.87 2.38; C 8.98 8.99 2.43; C 7.65 8.51 2.40; C 7.69 7.10 2.34; C 9.05 6.70 2.32; C 4.76 3.14 2.22; C 5.60 2.00 2.09; C 6.94 2.43 2.19; C 6.94 3.83 2.38; C 5.60 4.28 2.38; C 2.31 0.94 2.50; C 1.36 1.97 2.29; C 0.09 1.36 2.16; C 0.24 -0.04 2.29; C 1.63 -0.31 2.49; C 4.48 8.01 3.23; C 4.18 9.09 2.24; C 3.06 9.84 2.90; C 2.82 9.31 4.13; C 3.72 8.20 4.34; C 12.56 4.46 4.36; C 11.83 5.37 3.58; C 12.49 5.53 2.34; C 13.65 4.68 2.35; C 13.66 4.02 3.62; C 2.66 5.93 2.20; C 2.43 5.20 3.38; C 1.40 5.84 4.09; C 0.95 6.94 3.36; C 1.72 7.01 2.17; C 10.23 13.70 2.29; C 9.90 12.40 1.87; C 8.51 12.33 1.64; C 7.95 13.61 2.02; C 9.01 14.45 2.39"}}], "denser_layers": "The search stopped once further copies bound over 3.5 eV more weakly than a lone one on PET-MAD. Beyond 8 in the cell further copies bind over 3.5 eV more weakly than a lone one in rev-vdW-DF2, so those rows are forced packings. A real layer may saturate well before that.", "unevenness": "In rev-vdW-DF2 these counts lie above patches of a thinner and a denser layer: 9 (0.21 eV a cell). Either the copies gather into islands, or the cell or the search missed a lower arrangement.", "lower_structures": ["In rev-vdW-DF2, with 9 in the cell, a start in which a copy rose out of contact with the slab ended 0.84 eV a cell lower, so that layer is at best metastable."], "whether_the_methods_agree_on_further_copies": {"margin_eV": 0.05, "on_each_member's_sign": {"agree": 10, "disagree": 0}, "on_each_pair's_order": {"agree": 36, "disagree": 1, "too_close_to_tell": 8}}, "run_times": ["a search for a fragment's layers with the learned potential PET-MAD (196 atoms): 8,382 s on 16 vCPUs (Intel Xeon).", "anneals by molecular dynamics, and relaxations with a learned potential, and not DFT, 10 runs (106 to 196 atoms): 96 to 163 s each on one shared H100.", "relaxations with a learned potential, and not DFT, 10 runs (106 to 196 atoms): 2 to 8 s each on one shared H100.", "rev-vdW-DF2 relaxation of a slab in our DFT code, 41 runs (96 to 196 atoms): 89 to 3,738 s each on 16 vCPUs (AMD EPYC, Intel Xeon).", "rev-vdW-DF2 single point on a slab in our DFT code, with a search for lower electronic states, 12 runs (96 to 196 atoms): 130 to 1,003 s each on 16 vCPUs (AMD EPYC, Intel Xeon).", "r²SCAN+rVV10 single point on a slab in our DFT code, with a search for lower electronic states, 11 runs (96 to 196 atoms): 261 to 489 s each on 16 vCPUs (AMD EPYC, Intel Xeon).", "optB88-vdW single point on a slab in our DFT code, with a search for lower electronic states, 11 runs (96 to 196 atoms): 87 to 375 s each on 16 vCPUs (AMD EPYC, Intel Xeon).", "RPBE single point on a slab in our DFT code, with a search for lower electronic states, 11 runs (96 to 196 atoms): 63 to 303 s each on 16 vCPUs (AMD EPYC, Intel Xeon)."]}